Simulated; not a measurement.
{"formula": "Ca2(CN2)I2", "space_group": "C2/m", "property": "spin–orbit splittings at the band edges", "method": {"name": "r²SCAN with spin–orbit coupling", "program": "dft", "known_error": "In our tests on 11 semiconductors with no atom heavier than tellurium, r²SCAN's split-off energies were typically 5% under the measured ones (in Carrier and Wei, arXiv:cond-mat/0403409), while its gaps are usually too narrow, and its spin splittings have had only one test against measurement (Sakano et al., arXiv:1205.3005)."}, "notes": ["The bands, and so the gap, were made self-consistent with spin–orbit coupling, with no atom moved.", "The crystal has an inversion, which with time reversal keeps every level twofold, so no band's spins are split.", "Coordinates of k are in the reciprocal axes of the conventional cell.", "The remaining notes are on the crystal's structure and ground state.", "The gap in r²SCAN+rVV10 is typically 20 to 30% too narrow, by our tests.", "With spin–orbit coupling a gap in r²SCAN+rVV10 is usually too narrow, so it needn't be nearer the real one than the gap without."], "values": {"r²SCAN_gap_without_the_coupling_eV": 4.34, "r²SCAN_gap_with_the_coupling_eV": 4.21, "valence_top_at": "near k = (0.42, 0, −0.21)", "conduction_bottom_at": "near k = (0.02, 0, −0.13)", "valence_spin_splitting_meV": 0, "valence_spin_splitting_coefficient_α_eV_Å": 0, "conduction_spin_splitting_meV": 0, "conduction_spin_splitting_coefficient_α_eV_Å": 0}, "structure": {"cell": {"a": 9.264, "b": 4.097, "c": 9.392, "beta": 95.88}, "sites": [["Ca", "4i", 0.3102, 0, 0.1622], ["C", "2a", 0, 0, 0], ["N", "4i", 0.1226, 0, 0.9613], ["I", "4i", 0.373, 0, 0.675]], "relaxed_in": "r²SCAN+rVV10", "starting_structure": "a calculated one, made by putting other elements into a structure from the Materials Project or the Crystallography Open Database and relaxing it with the learned potential PET-OMat"}, "ground_state": {"method": "r²SCAN+rVV10", "program": "dft", "energy_above_hull_meV_per_atom": 12, "magnetic_order": "none"}, "notes_on_the_results": {"notes": ["Without the coupling, neither edge is a threefold level that lies clear of the other bands, so no split-off energy is given."]}, "run_times": {"this_property": ["r²SCAN single point, 2 runs (7 atoms): 9 s (48 k-points) and 17 s (243 k-points) on 4 vCPUs (Intel Xeon).", "r²SCAN single point with band energies, 3 runs (7 atoms, 48 k-points): from 6 s (bands at 16 k-points) to 21 s (bands at 107 k-points) on 4 vCPUs (Intel Xeon), summing to 39 s.", "r²SCAN+SOC single point with band energies (7 atoms, 48 k-points, with a search for the band edges over many further k-points): 12 s on 16 vCPUs (Intel Xeon).", "Together these used 7.5 vCPU-minutes."]}}